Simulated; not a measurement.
{"formula": "Cu2ScGaO4", "space_group": "P-3m1", "property": "point defect", "of": {"defect": "Zr on Sc's site"}, "method": {"name": "HSE06 supercell at one k-point, with the atoms held where r²SCAN left them after a search in PBEsol, and corrected for its size", "program": "VASP 6.6.1, with our DFT code for the band gap and the permittivities, and pydefect 0.10.1 for the correction"}, "notes": ["Charges from +1 to −1 were calculated, in a supercell of 96 atoms whose images lie 10.7 Å apart. There, at one mean-value k-point, away from Γ, VASP relaxed nine defect structures with PBEsol, and then, with r²SCAN, the best at each charge that the defect held. A relaxation stops, often at its first step in the second functional, once it is predicted to gain under 4 meV more in the first or 8 meV in the second, and that gain is counted. One that runs out of steps may have up to 50 meV left. The size correction (after Kumagai and Oba) uses a static permittivity of 7.4 to 13.1 by axis.", "Only the nearest neighbours are listed, so longer bonds may be left out.", "The remaining notes are on the crystal's structure and ground state.", "r²SCAN binds monovalent Cu in oxides too weakly against divalent Cu and the metal, by about 0.1 eV for each Cu atom in our test against measurement. So it makes Cu₂O unstable against CuO and Cu, though the real one is stable.", "r²SCAN puts Cu's and Ag's filled d levels too high, so such a compound's gap is typically 0.8 to 1.5 eV too narrow, and can close."], "caution": "Some of these results are doubtful; see the notes after them.", "structure": {"cell": {"a": 3.092, "c": 11.411}, "sites": [["Cu", "2d", "1/3", "2/3", 0.2538], ["Sc", "1a", 0, 0, 0], ["Ga", "1b", 0, 0, 0.5], ["O", "2d", "1/3", "2/3", 0.0937], ["O", "2d", "1/3", "2/3", 0.4154]], "relaxed_in": "r²SCAN", "starting_structure": "a calculated one from the Open Quantum Materials Database"}, "values": {"host_band_gap_eV": 2.52, "stable_charges": [1, 0], "transition_levels": [{"charges": "+1/0", "above_valence_band_eV": 2.46, "below_conduction_band_eV": 0.06, "kind": "shallow donor"}]}, "ground_state": {"method": "r²SCAN", "program": "our DFT code", "energy_above_hull_meV_per_atom": 38, "magnetic_order": "none"}, "notes_on_the_results": {"notes": ["VASP then ran HSE06 on two of the defect's structures and on the perfect cell, with the atoms held. Those are the states that were stable in r²SCAN or might become so, with any other spin that lay lowest in PBEsol but that neither of the two could hold, and the hybrid hasn't tested any other charge. The valence-band top is the perfect cell's highest level, moved by r²SCAN's step from its k-point to the true top, and the gap of 2.5 eV is HSE06's by our DFT code.", "As the Fermi level rises through the gap, the defect's charge goes from +1 to 0. (+1/0) is shallow: no deeper state of its electron was found, and a hydrogen-like model with a calculated band mass of 0.5 free-electron masses binds it by roughly 0.058 eV. No negative state was found to be stable in the gap.", "Counting from the valence-band top, the study from r²SCAN's energies, in the same gap, has (+1/0) shallow, about 0.058 eV from the conduction-band bottom by a hydrogen-like model.", "At a charge of +1, it has 6 O at 2.08 Å, where Sc had 6 O at 2.08 Å.", "In HSE06 some of the charge is in a band at a charge of 0, so that state is left out.", "Where Zr has a partly filled d or f shell, its levels are less sure, since its structures and spins come from semilocal functionals, and a hybrid too can misplace such a shell. At a charge of −1 the extra electrons spread widely from each of the search's usual starting structures that settled in PBEsol, whose conduction band lies too low. So three distorted starting structures were relaxed again at a k-point where that band lies 0.72 eV higher. None gave a settled structure with those electrons localised in the gap. A DX centre isn't ruled out.", "These further numbers aren't settled. A state at a charge of 0 isn't counted, since some of the charge is in a band. If it is counted, then by HSE06's own states, at +1 and 0, (+1/0) lies 0.19 eV inside the conduction band. The energy of so spread an electron depends on the cell. At its one k-point, the perfect crystal's lowest empty level lies 0.44 eV above the conduction-band bottom, and the electron gains up to 0.12 eV by exchange with itself.", "A shallow level's depth isn't the hybrid's own, since the model takes its mass and permittivity from the study in r²SCAN. HSE06 often makes so wide a gap too narrow, by a few tenths of an eV or, in the widest, by over 2 eV, so levels may lie further from one edge or both than is given, and one just inside the true gap may be missed."], "on_the_method": {"known_error": "Twenty donors' levels were 0.13 eV from measured ones on average, but the eight deeper than 0.1 eV were 0.3 off and the worst 1.2."}}, "run_times": {"this_property": ["Our DFT code, r²SCAN single point (8 atoms, 144 k-points): 5 s on 4 vCPUs (AMD EPYC).", "Our DFT code, HSE06 single point with band energies (8 atoms, 225 k-points, bands at 3 k-points): 69 s on 16 vCPUs (AMD EPYC).", "Our DFT code, r²SCAN single point with band energies (8 atoms, 225 k-points, bands at 4 k-points): 9 s on 4 vCPUs (AMD EPYC).", "Our DFT code, r²SCAN DFPT Γ-point phonons, permittivity and Born charges with their ground state (8 atoms, 225 k-points, further k-points of its own for the field's response): 17 s on 16 vCPUs (AMD EPYC).", "pydefect, finite-size charge corrections, 9 runs: 2 to 3 s each on 4 vCPUs, summing to 19 s.", "Its runs, timed or not, include those on the perfect crystal, and the semilocal search for the defect's structures."]}}